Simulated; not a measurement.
{"formula": "Ca2MgPd4Si3", "space_group": "P-4m2", "property": "orbital make-up of the electronic states", "method": {"name": "r²SCAN, with Löwdin's projections of the states", "program": "our DFT code", "known_error": "In our tests on 61 crystals, our DFT code and VASP agreed within 0.05 eV on a centre and 1 point on a share nine times in ten, but another choice of orbitals often changes a share by 10 to 60% of itself, and typically moves a centre by 0.1 eV, or by 0.3 for an early metal's d and 0.7 for a metal's p."}, "notes": ["Our DFT code projects the states on free atoms' orbitals, made orthogonal by Löwdin's method, and our own script averages over energy, so counts and shares are approximate.", "A shell's centre is the mean energy of the middle 80% of its filled states, over all its element's atoms, and its marks are the means around their 10% and 90% points. Its count includes its share of the bonds, so a formally empty shell has one too.", "Energies are from the Fermi level, and states are counted down to −12 eV, or −17 for Si 3p. A shell may have gaps between its marks, so its centre is a mean and needn't be a level. Weight in a distant band can pull a mark far out, and the centre too.", "Densities of states are of both spins, and are converged to about 5%, except beside narrow peaks and in dips. Those at the Fermi level are averaged over about 0.1 eV, so beside a steep edge they take in its tail.", "The rest of the states lies in shells that aren't named, such as most elements' outer s, or in no orbital, as between the atoms. Most metals' empty p shells aren't projected on, so their neighbours' counts and shares take in part of that weight.", "The empty d shell of Ca is projected on for the shares, and not for the counts.", "The d shell of Ca is wide enough to take in part of the neighbours' states, so its weight at the Fermi level can be too high."], "structure": {"cell": {"a": 4.207, "c": 10.225}, "sites": [["Ca", "2g", 0, 0.5, 0.2571], ["Mg", "1a", 0, 0, 0], ["Pd", "1c", 0.5, 0.5, 0.5], ["Pd", "1d", 0, 0, 0.5], ["Pd", "2g", 0, 0.5, 0.8567], ["Si", "1b", 0.5, 0.5, 0], ["Si", "2g", 0, 0.5, 0.6236]], "relaxed_in": "r²SCAN", "starting_structure": "a calculated one from the Alexandria database"}, "values": {"filled_shells": {"Pd 4d": {"electrons_per_atom": 9.4, "centre_eV": -3.87, "lower_mark_eV": -5.3, "upper_mark_eV": -2.4}, "Si 3p": {"electrons_per_atom": 3.2, "centre_eV": -3.19, "lower_mark_eV": -5.5, "upper_mark_eV": -0.4}}, "states_at_the_fermi_level_per_eV_per_atom": 0.5, "mean_states_per_eV_per_atom_in_ranges_from_the_fermi_level": {"−1.5 to 0 eV": 0.42, "−0.3 to 0 eV": 0.49, "0 to 0.3 eV": 0.51, "0 to 1.5 eV": 0.4}, "shares_at_the_fermi_level_percent": {"Si 3p": 43, "Pd 4d": 22, "Ca 3d": 18, "the rest": 18}, "states_at_the_fermi_level_per_eV_per_atom_of_its_element": {"Ca 3d": 0.44, "Pd 4d": 0.27, "Si 3p": 0.7}}, "ground_state": {"method": "r²SCAN", "program": "our DFT code", "energy_above_hull_meV_per_atom": 39, "magnetic_order": "none"}, "notes_on_the_results": {"notes": ["Within 1.5 eV of the Fermi level the density of states, per eV and atom and averaged over about 0.1 eV, is highest (0.53) at −0.45 eV. Within 1.5 eV of the Fermi level it is lowest (0.29) at the lower end of that range."]}, "run_times": {"this_property": ["Our DFT code, r²SCAN single point with density of states, 2 runs (10 atoms, 324 k-points, 1,792-point k-mesh for the density of states): 24 to 29 s each on 16 vCPUs (AMD EPYC).", "Of these, the runs added for the analysis of the shells (methods run: r²SCAN) used 6.4 vCPU-minutes.", "Of these, the runs added for the analysis of the Fermi level (methods run: r²SCAN) used 7.7 vCPU-minutes.", "A calculation may also rest on runs that weren't added for it."]}}